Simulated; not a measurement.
{"formula": "SrIn4Ga3", "space_group": "P4/mmm", "property": "optical response and colour of a metal", "method": {"name": "r²SCAN", "program": "dft", "known_error": "In our tests on 21 metals, its reflectance near 633 nm missed the measured one by 4 percentage points in the median, but by 19 to 28 in copper, TiN and AuAl₂, and in an earlier test by 38 in VN."}, "notes": ["The spectrum is that of independent particles, without local fields or spin–orbit coupling. The free electrons' damping isn't calculated, but taken as 0.1 eV. The transitions between bands are smeared by 0.1 eV, and their lifetimes, which would smooth peaks and dips, are left out.", "A reflectance is a flat surface's at normal incidence, and the colour is that of its mirror reflection in daylight. They and ε are means over polarisations. The film is free-standing and has that mean ε, and the sunlight is AM1.5G. The sphere is far smaller than the wavelength, and a value for a range is a mean over photon energy.", "The lowest plasmon is taken as the first energy at which ε₁ rises through zero with an ε₂ under 2, or under 5 if that zero is sharp. The strongest peak of energy loss can lie far higher. Over 8 eV ε₁ often grazes zero, so the plasmon can be many eV wide, and another zero could have counted. Its energy hasn't been tested against measurement."], "values": {"unscreened_plasma_energy_of_free_electrons_eV": 5.44, "least_unscreened_plasma_energy_over_polarisations_eV": 3.16, "polarisation_of_plasmon_and_onset": "across c", "lowest_plasmon_eV": 11.67, "interband_onset_eV": null, "reflectance_percent": {"450 nm": 69, "550 nm": 66, "633 nm": 64, "650 nm": 64}, "permittivity_at_633_nm": {"ε1": -2.6, "ε2": 28}, "interband_ε2": {"0.5 eV": 107, "0.75 eV": 57, "1 eV": 32, "1.25 eV": 25, "1.5 eV": 22, "2 eV": 28, "3 eV": 18, "5 eV": 3.2}, "plasmonic_quality_−ε1/ε2_at_633_nm": 0.09, "colour_CIELAB": {"L*": 85, "a*": -1, "b*": -3, "C*": 3}, "sunlight_absorbed_by_an_opaque_piece_percent": 31, "daylight_through_a_10_nm_film_percent": 14, "width_of_hyperbolic_range_eV": 0.0, "absorption_of_a_small_sphere_in_water_um2_per_um3": {"400 to 700 nm": 9.4, "700 to 1350 nm": 3.8}, "mean_interband_ε2_from_800_to_2500_nm": 43}, "structure": {"cell": {"a": 4.932, "c": 8.214}, "sites": [["Sr", "1a", 0, 0, 0], ["In", "4i", 0, 0.5, 0.3168], ["Ga", "1b", 0, 0, 0.5], ["Ga", "2h", 0.5, 0.5, 0.1509]], "relaxed_in": "r²SCAN", "starting_structure": "a calculated one from the Alexandria database"}, "ground_state": {"method": "r²SCAN", "program": "dft", "energy_above_hull_meV_per_atom": 40, "magnetic_order": "none"}, "notes_on_the_results": {"notes": ["The free electrons' plasma energy is 5.44 eV (6.3 across c and 3.2 along c). The plasmon is given for light polarised across c, where the crystal conducts best. With the transitions between bands, the lowest plasmon lies at 11.67 eV, where that polarisation's ε₁ rises through zero and ε₂, with the free electrons' part, is 0.16.", "Up to 8 eV, the mean ε₂ of the transitions between bands has a local peak of 28 at 2.2 eV. For light polarised across c, the ε₂ of the transitions between bands is already over 1 at 0.3 eV, the lowest energy that is looked at, so no onset is given. A clear window, in which it stays under 1 just above the plasmon, is looked for only where the plasmon lies under 5 eV.", "At 633 nm, by axis, ε is −11 + 26i across c and 15 + 32i along c. Depending on the polarisation, it reflects 67% across c and 57% along c, a contrast of 10 points.", "The absorption of a small sphere of it in water has no strong, clear peak between 0.5 and 5 eV, but rises to 93 μm² per μm³ by 5 eV. The sphere's plasmon needs ε₁ near −3.5 and a small ε₂.", "From 0.69 eV to 2.43 eV, ε₁ is negative for one polarisation and positive for another, and that is the widest of several such stretches. But to count as hyperbolic it has to be larger in size than ε₂ in both, and no such range is 0.05 eV wide. Within that stretch it comes nearest at 1.46 eV, where ε is −17 + 23i across c and 14 + 20i along c."]}, "run_times": {"this_property": ["r²SCAN single point with independent-particle optics (8 atoms, 294 k-points, 147-point k-mesh for the optics, 113 bands, k·p interpolation between the k-points): 60 s on 4 vCPUs (AMD EPYC)."]}}